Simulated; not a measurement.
{"formula": "Mg3WN4", "space_group": "Pmn2_1", "property": "point defect", "of": {"defect": "N vacancy", "site": ["N", "2a", 0, 0.1361, 0.5978]}, "method": {"name": "HSE06 supercell at one k-point, with the atoms held where r²SCAN left them after a search in PBEsol, and corrected for its size", "program": "VASP 6.6.1, with our DFT code for the band gap and the permittivities, and pydefect 0.10.1 for the correction", "known_error": "Seven anion vacancies' levels were 0.5 eV from measured ones on average."}, "notes": ["Each charge's spin was chosen at a k-point that splits degenerate levels, and in PBEsol unless another came close there, so a higher one may be the true one.", "The remaining notes are on the crystal's structure and ground state.", "The gap in r²SCAN is typically 20 to 30% too narrow, by our tests."], "caution": "Some of these results are doubtful; see the notes after them.", "values": {"host_band_gap_eV": 4.83, "stable_charges": [2, 1, 0, -1, -2], "further_charges_may_be_stable": true, "transition_levels": [{"charges": "+2/+1", "above_valence_band_eV": 0.57, "below_conduction_band_eV": 4.26}, {"charges": "+1/0", "above_valence_band_eV": 3.24, "below_conduction_band_eV": 1.59}, {"charges": "0/-1", "above_valence_band_eV": 3.85, "below_conduction_band_eV": 0.97}, {"charges": "-1/-2", "above_valence_band_eV": 4.65, "below_conduction_band_eV": 0.18}]}, "structure": {"cell": {"a": 6.734, "b": 5.821, "c": 5.243}, "sites": [["Mg", "2a", 0, 0.1622, 0], ["Mg", "4b", 0.2477, 0.3312, 0.4994], ["W", "2a", 0, 0.8295, 0.4911], ["N", "2a", 0, 0.1361, 0.5978], ["N", "2a", 0, 0.8271, 0.1378], ["N", "4b", 0.2308, 0.6772, 0.5986]], "relaxed_in": "r²SCAN", "starting_structure": "a calculated one from the Open Quantum Materials Database"}, "ground_state": {"method": "r²SCAN", "program": "our DFT code", "energy_above_hull_meV_per_atom": 0, "magnetic_order": "none"}, "notes_on_the_results": {"notes": ["Charges from +3 to −3 were calculated, in a supercell of 64 atoms whose images lie 10.3 Å apart. There, at one mean-value k-point, away from Γ, VASP relaxed 19 defect structures with PBEsol, and then, with r²SCAN, the best at each charge that the defect held. A relaxation stops, often at its first step in the second functional, once it is predicted to gain under 4 meV more in the first or 8 meV in the second, and that gain is counted. One that runs out of steps may have up to 50 meV left. The size correction (after Kumagai and Oba) uses a static permittivity of 8.0 to 9.9 by axis. Of three sites it is on the one that is lowest at a charge of +3, by 0.01 and 0.16 eV in PBEsol. Its other charges were started only there, and on another site its levels may differ.", "VASP then ran HSE06 on seven of the defect's structures and on the perfect cell, with the atoms held. Those are the states that were stable in r²SCAN or might become so, and the hybrid hasn't tested any other charge. The valence-band top is the perfect cell's highest level, moved by r²SCAN's step from its k-point to the true top, and the gap of 4.8 eV is HSE06's by our DFT code. These values leave out spin–orbit coupling, which narrows the ground state's gap by 0.06 eV.", "As the Fermi level rises through the gap, the defect's charge seems to go from +2 to +1, then 0, then −1, then −2. (+2/+1) lies 0.57 eV above the valence-band top and 4.26 eV below the conduction-band bottom. (+1/0) lies 3.24 eV above the valence-band top and 1.59 eV below the conduction-band bottom. (0/−1) lies 3.85 eV above the valence-band top and 0.97 eV below the conduction-band bottom. (−1/−2) lies 4.65 eV above the valence-band top and 0.18 eV below the conduction-band bottom.", "Counting from the valence-band top, the study from r²SCAN's energies, in the same gap, has (+2/+1) at 0.66 eV; (+1/0) at 3.22 eV; (0/−1) at 3.85 eV; (−1/−2) at 4.64 eV.", "At a charge of +2, with one unpaired electron and 75% of the atoms' spin on one W, its nearest W (at first 1.87 Å away) moves about 0.05 Å outwards, and its 3 nearest Mg (at first 2.08 to 2.11 Å away) move by 0.3 to 0.5 Å outwards. At a charge of +1, its nearest W (at first 1.87 Å away) moves about 0.05 Å outwards, and its 3 nearest Mg (at first 2.08 to 2.11 Å away) move about 0.1 Å outwards. At a charge of 0, with one unpaired electron and 69% of the atoms' spin on one W, its nearest W (at first 1.87 Å away) moves about 0.05 Å inwards, and its 3 nearest Mg (at first 2.08 to 2.11 Å away) move by under 0.05 Å on average. At a charge of −1, with two unpaired electrons and 73% of the atoms' spin on one W, its nearest W (at first 1.87 Å away) moves about 0.1 Å inwards, and its 3 nearest Mg (at first 2.08 to 2.11 Å away) move about 0.05 Å inwards. At a charge of −2, with one unpaired electron and 74% of the atoms' spin on one W, its nearest W (at first 1.87 Å away) moves about 0.15 Å inwards, and its 3 nearest Mg (at first 2.08 to 2.11 Å away) move about 0.1 Å inwards.", "At a charge of −1, HSE06 leaves a force of 0.9 eV/Å, net of any in the perfect cell, on an atom, so that state might gain up to some tenths of an eV by relaxing.", "That near the conduction-band bottom, and at so high a charge, (−1/−2) may not lie in the gap at all, given the error of the correction for the cell's size.", "The study in r²SCAN has these doubts, which the hybrid hasn't tested. A separate search, for the crystal's doping limits, found this defect lower, with a formation energy at the valence-band top of −0.86 eV at a charge of +1 and 6.24 eV at −1, though perhaps on another site. So a stable charge or a level may be missing or wrong here.", "In the study in r²SCAN, the last electron at a charge of −2 is bound hardly more deeply, if at all, than one that traps itself in the perfect crystal, which gains 0.37 eV with its self-interaction avoided. So it may belong or pass to the host, and that charge may not be stable. HSE06 often makes so wide a gap too narrow, by a few tenths of an eV or, in the widest, by over 2 eV, so levels may lie further from one edge or both than is given, and one just inside the true gap may be missed."]}, "run_times": {"this_property": ["Our DFT code, r²SCAN single point (16 atoms, 48 k-points): 9 s on 4 vCPUs (Intel Xeon 6975P-C).", "Our DFT code, HSE06 single point with band energies (16 atoms, 36 k-points, bands at 8 k-points): 68 s on 16 vCPUs (AMD EPYC).", "Our DFT code, r²SCAN single point with band energies (16 atoms, 108 k-points, bands at 4 k-points): 16 s on 4 vCPUs (Intel Xeon 6975P-C).", "Our DFT code, r²SCAN DFPT Γ-point phonons, permittivity and Born charges with their ground state (16 atoms, 48 k-points, further k-points of its own for the field's response): 95 s on 4 vCPUs (Intel Xeon Platinum 8488C).", "pydefect, finite-size charge corrections, 31 runs: 2 to 4 s each on 4 vCPUs, summing to 69 s.", "Its runs, timed or not, include those on the perfect crystal, and the semilocal search for the defect's structures."]}}